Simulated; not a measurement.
{"title": "Si₃H₈(g) → Si₂H₅* + SiH₃*, at neighbouring atoms of two dimers in one row (bare Ge and bare Sn) on otherwise H-covered Ge(001)-2×1", "sort": "dissociative adsorption", "process": "epitaxy on Ge from the vapour, or its doping, pretreatment or contamination", "equation": "Si₃H₈(g) → Si₂H₅* + SiH₃*", "surface": "H-covered Ge(001)-2×1: rows of dimers, eight to a cell. Each dangling bond bears H, except at the reacting site. The site is neighbouring atoms of two dimers in one row (Ge and Sn), which are bare. What it costs to uncover a site isn't counted. In the equation, * marks a group on the surface.", "molecules": ["trisilane"], "series": [{"series": "dissociative adsorption, as the reaction changes (crystal: Ge; face: (001)-2×1; cover of the other sites: H; at neighbouring atoms of two dimers in one row (bare Ge and bare Sn))", "what_changes": "the reaction", "here": "Si₃H₈(g) → Si₂H₅* + SiH₃*"}, {"series": "dissociative adsorption, as the site changes (reaction: Si₃H₈(g) → Si₂H₅* + SiH₃*; crystal: Ge; face: (001)-2×1; cover of the other sites: H; site's atoms: Ge and Sn)", "what_changes": "the site", "here": "at neighbouring atoms of two dimers in one row (bare Ge and bare Sn)"}], "method": {"slab": "The slab has 7 atomic layers, and was built at the bulk's r²SCAN+rVV10 lattice constants. Its lowest two layers are held, as is the underside's ending of H. The top's reconstruction and cover were chosen, and weren't tested against others. For this record DFT relaxed all but the 64 held atoms of the slab's 158 (SnGe₁₁₁H₄₆), in a periodic cell of 16.00 by 16.00 Å at 90° (2.56 nm²) that is 27.5 Å high.", "dft": "Plane-wave PAW DFT in our DFT code, with a cutoff of 510 eV (around which the plane waves fade out), the single k-point (0.25, 0.25), Gaussian smearing of 0.02 eV and a dipole correction. Each gas is one molecule in a box, at the same cutoff. Structures were converged on r²SCAN+rVV10's own forces, to 0.03 eV/Å unless a doubt says otherwise, by our optimiser, in which a learned potential only chooses the next point. Each energy is then a single point with a search for lower electronic states, magnetic ones included. The values in HSE06-D3(BJ), rev-vdW-DF2 and RPBE are such single points on r²SCAN+rVV10's structures, and not those methods' own minima or saddles. RPBE has no dispersion term, so can put a state that dispersion binds, as it does a large adsorbed molecule, far too high.", "search": "Paths were searched with the potential PET-MAD (PET-MAD-S 1.6, learned from r²SCAN without spin), with D3(BJ) added. From 2 choices of reacting atoms it relaxed 112 poses with the bonds half made, tried to climb from 16 of them to saddles, and drove the bonds from 10 other starts, and found 8 paths, repeats included. The choices were of these sorts: Si₂H₅ goes to the Ge atom and SiH₃ to the Sn atom; Si₂H₅ goes to the Sn atom and SiH₃ to the Ge atom. 4 of the lowest paths were then tried in DFT. The record gives one that runs downhill from the gas if there is one, and otherwise the lowest, preferring those without side reactions. Each saddle has a negative curvature in DFT, and was followed down on both sides. A lower path, or another reaction altogether, may exist. Any barrier between the gas and the path's start wasn't searched for in DFT.", "clusters": "A value “on a cluster” is the slab's in HSE06-D3(BJ), plus the named method's less HSE06-D3(BJ)'s on H22Ge8Si3Sn, which is cut from each structure around the reacting atoms, with H on its 12 cut bonds. A gas is its own cluster. Those runs are our DFT code's, all-electron and scalar-relativistic, with the functionals in x2c-TZVPPall with added diffuse functions, and with no counterpoise correction. Whatever the cluster leaves out, such as most of a molecule's binding by dispersion, stays the hybrid's. As a test of the cut, the change from r²SCAN+rVV10 to HSE06-D3(BJ) in the barrier differs by 0.05 eV between cluster and slab, or 12% of that value.", "zero_point_terms": "They are harmonic, from the vibrations of 20 atoms at and around the reacting bonds, with all the others held. Each is for r²SCAN+rVV10's own states, and needn't suit a method whose value is between others.", "warnings": "The optimiser's points go through the program's interface for dynamics, which can warn of a trajectory's energy whenever the search jumps to an unrelated structure. A real change of electronic state at a given structure shows against its single point, and is then listed as a doubt."}, "known_errors": ["This sort of step missed our check against measurements. Against 3 measured activation energies of hydrides' and HCl's sticking on Si(001) and Ge(001), with zero-point terms added and the lowest of our mechanisms for each, r²SCAN+rVV10 was off by 0.33 eV on average (98% of their mean size), and too low in each. On the same structures the error was 0.26 eV (77%) in HSE06-D3(BJ), 0.21 eV (62%) in rev-vdW-DF2, 0.19 eV (57%) in RPBE. An apparent activation energy of sticking is only a rough measure of the saddle's energy from the gas.", "In 94 random steps of this kind, a second search with two to four times the tries found a path more than 0.1 eV lower, or one with no barrier, in 6, where barriers averaged 1.0 eV. Six slower ones hadn't ended, and neither search can find a mechanism that wasn't among its routes.", "On our structures, mostly of non-metals, VASP's single points repeated 133 of r²SCAN+rVV10's barriers to 0.008 eV on average (1% of their mean size), and 159 reaction energies to 0.012 eV (1%). A finer k-mesh moved such values by under 0.01 eV on average (under 1%), and by 0.17 eV at most.", "Energies are electronic ones, extrapolated to no smearing, with no zero-point, thermal or entropy terms and no spin–orbit coupling. They hold for this slab and coverage, and the slab's size wasn't varied for this case."], "doubts": ["Some of these results are doubtful; see the notes after them."], "reacting_bonds": {"site_and_mechanism": "Si₂H₅ goes to the Ge atom and SiH₃ to the Sn atom", "bonds_to_form": ["Si159–Ge11", "Si160–Sn15"], "bonds_to_break": ["Si159–Si160"]}, "outcome": "One saddle was found on the path.", "values": [{"quantity": "barrier", "definition": "The energy of the saddle less that of the adsorbed complex. The path itself starts 0.17 eV above the latter, and no barrier between those two was calculated.", "eV": {"r²SCAN+rVV10": 0.44, "HSE06-D3(BJ)": 0.56, "rev-vdW-DF2": 0.59, "RPBE": 0.54, "ωB97M-V on a cluster": 0.81}, "agreement": "The slab's 3 methods with dispersion span 0.15 eV, or 34% of r²SCAN+rVV10's value.", "zero_point_term_to_add_eV": {"r²SCAN+rVV10": 0.01}}, {"quantity": "saddle's energy from the gas", "definition": "The energy of the saddle less that of the reactants apart. It's negative where the saddle lies below the gas's level.", "eV": {"r²SCAN+rVV10": -0.19, "HSE06-D3(BJ)": -0.32, "rev-vdW-DF2": 0.03, "RPBE": 0.95, "ωB97M-V on a cluster": 0.04}, "agreement": "The slab's 3 methods with dispersion lie on both sides of zero, and span 0.35 eV, or 184% of r²SCAN+rVV10's value. RPBE, without dispersion, has the opposite sign to r²SCAN+rVV10. ωB97M-V on a cluster has the opposite sign to r²SCAN+rVV10.", "zero_point_term_to_add_eV": {"r²SCAN+rVV10": 0.02}}, {"quantity": "reverse barrier", "definition": "The energy of the saddle less that of the path's end.", "eV": {"r²SCAN+rVV10": 1.8, "HSE06-D3(BJ)": 1.95, "rev-vdW-DF2": 1.6, "RPBE": 1.7, "ωB97M-V on a cluster": 2.3}, "agreement": "The slab's 3 methods with dispersion span 0.35 eV, or 19% of r²SCAN+rVV10's value.", "zero_point_term_to_add_eV": {"r²SCAN+rVV10": -0.02}}, {"quantity": "largest rise", "definition": "Each method's own largest rise from one state to a later one, between the reactants and the products, among the states that it calculated. In r²SCAN+rVV10 it's from the adsorbed complex to the saddle.", "eV": {"r²SCAN+rVV10": 0.44, "HSE06-D3(BJ)": 0.56, "rev-vdW-DF2": 0.59, "RPBE": 0.95, "ωB97M-V on a cluster": 0.81}, "agreement": "The slab's 3 methods with dispersion span 0.15 eV, or 34% of r²SCAN+rVV10's value.", "zero_point_term_to_add_eV": {"r²SCAN+rVV10": 0.01}}, {"quantity": "adsorption energy", "definition": "The energy of the adsorbed complex less that of the reactants apart. It's negative where the gas binds, before it reacts. Only places near the reacting sites were searched.", "eV": {"r²SCAN+rVV10": -0.63, "HSE06-D3(BJ)": -0.88, "rev-vdW-DF2": -0.56, "RPBE": 0.41, "ωB97M-V on a cluster": -0.77}, "agreement": "The slab's 3 methods with dispersion agree on the sign, and span 0.32 eV, or 51% of r²SCAN+rVV10's value. RPBE, without dispersion, has the opposite sign to r²SCAN+rVV10.", "zero_point_term_to_add_eV": {"r²SCAN+rVV10": 0.01}}, {"quantity": "reaction energy", "definition": "The energy of the path's end less that of the reactants apart. It's negative where the step releases energy. The product is the minimum in which this path ends, and may not be the lowest.", "eV": {"r²SCAN+rVV10": -1.99, "HSE06-D3(BJ)": -2.27, "rev-vdW-DF2": -1.58, "RPBE": -0.75, "ωB97M-V on a cluster": -2.26}, "agreement": "The slab's 3 methods with dispersion agree on the sign, and span 0.69 eV, or 35% of r²SCAN+rVV10's value. RPBE, without dispersion, has the same sign as r²SCAN+rVV10.", "zero_point_term_to_add_eV": {"r²SCAN+rVV10": 0.05}}, {"quantity": "reaction energy to the lowest product found", "definition": "The same equation's energy, to the lowest product of a separate search over sites and conformers, which a learned potential proposed and DFT relaxed. No path to that product was calculated. This case's series take this value. Its route or site, before it relaxed: Si₂H₅ goes to the Sn atom and SiH₃ to the Ge atom. In it Ge11 is bonded to Si160, Ge23, Ge27 and Ge12; Sn15 is bonded to Si159, Ge27, Ge31 and Ge16; Si159 is bonded to H169, H168, Si164 and Sn15; Si160 is bonded to H163, H161, H162 and Ge11.", "eV": {"r²SCAN+rVV10": -2.13, "HSE06-D3(BJ)": -2.42, "rev-vdW-DF2": -1.72, "RPBE": -0.9}, "agreement": "The slab's 3 methods with dispersion agree on the sign, and span 0.70 eV, or 33% of r²SCAN+rVV10's value. RPBE, without dispersion, has the same sign as r²SCAN+rVV10."}], "rate_constants": {"about": "log₁₀ of rates in s⁻¹ over one saddle at one site, by harmonic transition-state theory. Each takes its method's energies, and r²SCAN+rVV10's quantum vibrations of the atoms that the zero-point terms cover, with those under 50 cm⁻¹ raised to that. The spread is that of the methods with dispersion. It isn't the whole error, since tunnelling, other paths, anharmonic motion and the other atoms' entropy are left out. None is given where a barrier is too low for the theory, or from a molecule that the method binds by under 3kT. They haven't been checked against measurements, and aren't rates of growth or etching.", "tables": [{"of": "From the gas over the saddle. It's for a free site and an ideal gas at 1 Torr, and holds while adsorbed molecules mostly desorb again. None is given where they would mostly fill the site.", "rates": [{"celsius": 300, "log10_per_second": {"r²SCAN+rVV10": 0.6, "HSE06-D3(BJ)": 1.8, "rev-vdW-DF2": -1.3, "RPBE": -9.4, "ωB97M-V on a cluster": -1.4}, "spread_in_decades": 3.2}, {"celsius": 400, "log10_per_second": {"r²SCAN+rVV10": 0.5, "HSE06-D3(BJ)": 1.5, "rev-vdW-DF2": -1.1, "RPBE": -8.0, "ωB97M-V on a cluster": -1.2}, "spread_in_decades": 2.7}, {"celsius": 500, "log10_per_second": {"r²SCAN+rVV10": 0.4, "HSE06-D3(BJ)": 1.3, "rev-vdW-DF2": -1.0, "RPBE": -7.0, "ωB97M-V on a cluster": -1.1}, "spread_in_decades": 2.4}]}, {"of": "From the adsorbed complex over the saddle. The molecule can desorb instead, so this doesn't rank gases by how readily they react.", "rates": [{"celsius": 300, "log10_per_second": {"r²SCAN+rVV10": 7.9, "HSE06-D3(BJ)": 6.8, "rev-vdW-DF2": 6.6, "RPBE": null, "ωB97M-V on a cluster": 4.6}, "spread_in_decades": 3.3}, {"celsius": 400, "log10_per_second": {"r²SCAN+rVV10": 8.4, "HSE06-D3(BJ)": 7.5, "rev-vdW-DF2": 7.3, "RPBE": null, "ωB97M-V on a cluster": 5.7}, "spread_in_decades": 2.7}, {"celsius": 500, "log10_per_second": {"r²SCAN+rVV10": 8.9, "HSE06-D3(BJ)": 8.1, "rev-vdW-DF2": 7.9, "RPBE": null, "ωB97M-V on a cluster": 6.5}, "spread_in_decades": 2.4}]}, {"of": "Backwards from the path's end over the saddle.", "rates": [{"celsius": 300, "log10_per_second": {"r²SCAN+rVV10": -3.6, "HSE06-D3(BJ)": -4.9, "rev-vdW-DF2": -1.8, "RPBE": -2.7, "ωB97M-V on a cluster": -8.0}, "spread_in_decades": 6.2}, {"celsius": 400, "log10_per_second": {"r²SCAN+rVV10": -1.3, "HSE06-D3(BJ)": -2.4, "rev-vdW-DF2": 0.2, "RPBE": -0.5, "ωB97M-V on a cluster": -5.0}, "spread_in_decades": 5.2}, {"celsius": 500, "log10_per_second": {"r²SCAN+rVV10": 0.5, "HSE06-D3(BJ)": -0.5, "rev-vdW-DF2": 1.8, "RPBE": 1.1, "ωB97M-V on a cluster": -2.8}, "spread_in_decades": 4.6}]}]}, "notes": ["HSE06-D3(BJ)'s values, and those on a cluster that build on them, are less sure, since the program warned of the adsorbed complex (dispersion reference change)."], "states": {"about": "All of these are r²SCAN+rVV10's, unless a key names another method. An atom's number is its place in the cell, and a bonded neighbour is any atom within about 1.3 times the sum of the covalent radii, which at a saddle can be a mere contact. Energies count from the surface before the step, with any arriving gas far away. An imaginary wavenumber is from DFT's curvature along a direction that the optimiser's model gave, so its size is a lower limit. Stiff vibrations are the harmonic ones above 1300 cm⁻¹, of the atoms around the reacting bonds alone. Bader's charges are left out where their basins were doubtful, and on a slab with covalent bonds between like atoms, where their signs can mislead. Löwdin's are on another scale, and are too positive by the electrons that their orbitals miss, as their mean shows. A slab's gap and edges are those of the whole thin slab at its k-points, surface states and underside included, so they aren't the material's own. Those points omit Γ, so they can overstate even the slab's gap, and serve only to compare states. Where a molecule has no bound empty level, its LUMO is a state of its box. The dipole is the whole cell's, and is positive where its positive end is on top.", "in_order": [{"state": "the surface before the step", "is": "a minimum", "stiff_vibrations_per_cm": [2020, 2049], "bonded_neighbours_Å": {"Ge11": "Ge27 2.40, Ge23 2.41, Ge12 2.50", "Sn15": "Ge31 2.71, Ge27 2.72, Ge16 2.77"}, "loewdin_charges_e": {"Ge11": 0.2, "Sn15": 0.08, "mean of all atoms": 0.03}, "gap_eV": {"r²SCAN+rVV10": 0.88, "HSE06-D3(BJ)": 1.23}, "band_edges_from_the_vacuum_eV": {"r²SCAN+rVV10": {"highest_filled": -5.06, "lowest_empty": -4.17}, "HSE06-D3(BJ)": {"highest_filled": -5.19, "lowest_empty": -3.97}}, "dipole_e_Å": 0.15}, {"state": "the arriving gas", "is": "a molecule of Si₃H₈", "lengths_Å": {"Si159–Si160": 2.34}, "stiff_vibrations_per_cm": [2191, 2198, 2209, 2213, 2217, 2218, 2220, 2222], "bonded_neighbours_Å": {"Si159": "H169 1.49, H168 1.49, Si160 2.34, Si164 2.34", "Si160": "H161 1.48, H163 1.49, H162 1.49, Si159 2.34"}, "loewdin_charges_e": {"Si159": 0.24, "Si160": 0.4, "mean of all atoms": 0.05}, "homo_lumo_gap_eV": {"r²SCAN+rVV10": 6.35, "HSE06-D3(BJ)": 6.88}}, {"state": "the adsorbed complex", "is": "a minimum off the path, the lowest that was found with the gas whole, which may lie at another site", "energy_eV": -0.63, "lengths_Å": {"Si159–Si160": 2.34, "H168–Ge11": 1.94, "Si159–Ge11": 3.43}, "bonded_neighbours_Å": {"Ge11": "H168 1.94, Ge27 2.42, Ge23 2.43, Ge12 2.51", "Si159": "H169 1.49, H168 1.55, Si160 2.34, Si164 2.34", "Si160": "H163 1.48, H161 1.48, H162 1.49, Si159 2.34", "H168": "Si159 1.55, Ge11 1.94"}, "loewdin_charges_e": {"Ge11": 0.19, "Si159": 0.3, "Si160": 0.39, "H168": -0.09, "mean of all atoms": 0.03}, "gap_eV": {"r²SCAN+rVV10": 1.13, "HSE06-D3(BJ)": 1.48}, "dipole_e_Å": 0.44, "other_bonds_since_the_reactants": "Ge11–H168 formed"}, {"state": "the path's start", "is": "a minimum", "energy_eV": -0.46, "lengths_Å": {"Si159–Ge11": 3.58, "Si160–Sn15": 3.86, "Si159–Si160": 2.35}}, {"state": "the saddle", "is": "a saddle", "energy_eV": -0.19, "lengths_Å": {"Si159–Ge11": 2.56, "Si160–Sn15": 2.94, "Si159–Si160": 2.52}, "angles_deg": {"Si160–Si159–Ge11": 85, "Si159–Si160–Sn15": 87}, "imaginary_wavenumber_per_cm": 75, "bonded_neighbours_Å": {"Ge11": "Ge27 2.42, Ge23 2.47, Ge12 2.52, Si159 2.56", "Sn15": "Ge27 2.61, Ge31 2.69, Ge16 2.70, Si160 2.94", "Si159": "H169 1.49, H168 1.50, Si164 2.39, Si160 2.52, Ge11 2.56", "Si160": "H162 1.49, H161 1.49, H163 1.51, Si159 2.52, Sn15 2.94"}, "loewdin_charges_e": {"Ge11": 0.03, "Sn15": 0.15, "Si159": 0.24, "Si160": 0.35, "mean of all atoms": 0.03}, "gap_eV": {"r²SCAN+rVV10": 1.08, "HSE06-D3(BJ)": 1.41}, "dipole_e_Å": 0.22}, {"state": "the path's end", "is": "a minimum", "energy_eV": -1.99, "lengths_Å": {"Si159–Ge11": 2.39, "Si160–Sn15": 2.58, "Si159–Si160": 5.17}, "bonded_neighbours_Å": {"Ge11": "Si159 2.39, Ge23 2.44, Ge27 2.44, Ge12 2.51", "Sn15": "Si160 2.58, Ge31 2.62, Ge27 2.63, Ge16 2.67", "Si159": "H169 1.49, H168 1.49, Si164 2.34, Ge11 2.39", "Si160": "H163 1.48, H162 1.48, H161 1.49, Sn15 2.58"}, "loewdin_charges_e": {"Ge11": -0.03, "Sn15": 0.2, "Si159": 0.27, "Si160": 0.36, "mean of all atoms": 0.03}, "gap_eV": {"r²SCAN+rVV10": 1.77, "HSE06-D3(BJ)": 2.16}, "dipole_e_Å": 0.25}]}, "structures": {"about": "Positions in Å of the reacting groups and the atoms that hold them, with the vacuum along +z. The slab is periodic in its plane, so two bonded atoms may be printed a cell apart. The minima and saddles are r²SCAN+rVV10's.", "the path's start": "Ge11 8.85 8.05 14.93; Ge12 11.34 8.00 15.26; Sn15 8.57 12.05 15.99; Ge16 11.29 12.02 15.46; Ge23 8.09 5.94 14.03; Ge27 8.07 10.17 14.12; Ge31 8.12 13.96 14.14; Si159 6.56 8.58 17.62; Si160 8.72 9.06 18.43; H161 9.67 9.60 17.42; H162 8.60 10.05 19.54; H163 9.28 7.80 18.98; Si164 5.22 8.67 19.54; H165 3.89 8.04 19.35; H166 5.93 7.99 20.65; H167 5.04 10.10 19.90; H168 6.09 9.57 16.61; H169 6.52 7.22 17.02", "the saddle": "Ge11 8.74 8.08 15.27; Ge12 11.26 8.02 15.33; Sn15 8.70 11.86 15.66; Ge16 11.38 12.01 15.37; Ge23 8.09 6.00 14.11; Ge27 8.15 10.00 13.91; Ge31 8.08 14.01 14.17; Si159 7.13 8.77 17.15; Si160 9.08 10.12 18.01; H161 10.48 10.13 17.51; H162 8.81 11.19 19.00; H163 9.06 8.87 18.85; Si164 5.99 10.09 18.78; H165 4.60 9.57 18.77; H166 6.55 9.96 20.15; H167 5.99 11.52 18.36; H168 6.12 9.02 16.07; H169 6.95 7.42 17.78", "the path's end": "Ge11 8.72 7.93 15.37; Ge12 11.23 7.98 15.35; Sn15 8.73 12.02 15.59; Ge16 11.39 12.01 15.37; Ge23 8.13 5.98 14.02; Ge27 8.08 9.93 14.13; Ge31 8.10 14.06 14.06; Si159 7.61 7.56 17.46; Si160 8.31 12.65 18.05; H161 9.03 13.94 18.20; H162 6.88 12.85 18.38; H163 8.92 11.67 18.98; Si164 6.19 9.31 18.09; H165 5.01 8.78 18.83; H166 6.91 10.25 18.98; H167 5.71 10.06 16.90; H168 6.79 6.34 17.25; H169 8.58 7.27 18.55"}, "notes_on_the_results": {"doubts": ["Another proposed path, which might be lower, came to nothing in DFT. A fragment took another site first."]}, "run_times": ["relaxations with the learned potential PET-MAD and D3(BJ) (158 atoms): 47 s on 8 vCPUs (AMD EPYC).", "r²SCAN+rVV10 relaxation in our DFT code, with the learned potential PET-MAD choosing the steps, 12 runs (158 to 169 atoms): 126 to 2,002 s each on 16 vCPUs (AMD EPYC, Intel Xeon).", "r²SCAN+rVV10 single point in our DFT code, with a search for lower electronic states, 13 runs (158 to 169 atoms): 225 to 1,017 s each on 16 vCPUs (AMD EPYC, Intel Xeon, Intel Xeon Platinum 8259CL).", "search for the step's paths with the learned potential PET-MAD and D3(BJ) (169 atoms): 2,901 s on 16 vCPUs (Intel Xeon).", "r²SCAN+rVV10 relaxation of a molecule in our DFT code, with the learned potential PET-MAD choosing the steps (11 atoms): 22 s on 8 vCPUs (AMD EPYC).", "r²SCAN+rVV10 single point of a molecule in our DFT code, with a search for lower electronic states (11 atoms): 31 s on 8 vCPUs (AMD EPYC).", "r²SCAN+rVV10 search for saddles and their ends in our DFT code, with the learned potential PET-MAD choosing the steps (169 atoms): 6,952 s on 16 vCPUs (AMD EPYC).", "search for the lowest product with the learned potential PET-MAD and D3(BJ) (169 atoms): 436 s on 16 vCPUs (Intel Xeon).", "rev-vdW-DF2 single point in our DFT code, with a search for lower electronic states, 2 runs (158 to 169 atoms): 180 to 482 s each on 16 vCPUs (AMD EPYC, AMD EPYC 9755).", "RPBE single point in our DFT code, with a search for lower electronic states, 2 runs (158 to 169 atoms): 167 to 274 s each on 16 vCPUs (AMD EPYC, Intel Xeon).", "HSE06-D3(BJ) single point in our DFT code, with a search for lower electronic states, 2 runs (158 to 169 atoms): 39 to 42 s each on one H100.", "ωB97M-V single point in our DFT code, with a search for lower electronic states (169 atoms): 129 s on one H100.", "rev-vdW-DF2 single point of a molecule in our DFT code, with a search for lower electronic states (11 atoms): 13 s on 8 vCPUs (AMD EPYC).", "RPBE single point of a molecule in our DFT code, with a search for lower electronic states (11 atoms): 8 s on 8 vCPUs (AMD EPYC).", "HSE06-D3(BJ) single point of a molecule in our DFT code, with a search for lower electronic states (11 atoms): 28 s on 8 vCPUs (AMD EPYC).", "rev-vdW-DF2 single points on 3 structures in our DFT code, with a search for lower electronic states (169 atoms): 852 s on 16 vCPUs (AMD EPYC).", "RPBE single points on 3 structures in our DFT code, with a search for lower electronic states (169 atoms): 510 s on 16 vCPUs (AMD EPYC).", "HSE06-D3(BJ) single points on 3 structures in our DFT code, with a search for lower electronic states (169 atoms): 125 s on one H100.", "r²SCAN+rVV10 force constants by finite differences in our DFT code, 4 runs (158 to 169 atoms): 2,785 to 7,105 s each on 16 vCPUs (AMD EPYC, AMD EPYC 9755, Intel Xeon).", "r²SCAN+rVV10 force constants by finite differences in our DFT code (11 atoms): 328 s on 8 vCPUs (AMD EPYC).", "single points of a molecule or a capped cluster in HSE06-D3(BJ), ωB97M-V, r²SCAN+rVV10, in a triple-zeta basis, in our DFT code, 2 runs (11 to 23 atoms): 5 to 56 s each on 8 vCPUs (AMD EPYC, Intel Xeon).", "single points of a molecule or a capped cluster in HSE06-D3(BJ), ωB97M-V, r²SCAN+rVV10, in a triple-zeta basis, in our DFT code, 3 runs (34 atoms): 46 to 66 s each on 16 vCPUs (AMD EPYC, Intel Xeon)."]}